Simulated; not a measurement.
{"material": "amorphous Y₀.₉Ge₀.₁O₁.₅₅ on 4H-SiC", "family": "amorphous insulators on GaN and silicon carbide", "design": {"channel": "4H-SiC", "host": "Y", "guest": "Ge", "share": 0.1, "nitrogen": 0}, "what": "one cell of amorphous Y₀.₉Ge₀.₁O₁.₅₅", "formula": "Y36Ge4O62", "method": "Quenched from the melt with the learned potential PET-MAD, which also gave the vibrations, and relaxed with its cell in r²SCAN (our DFT code). The gap with vibrations is from one snapshot, so its difference from the gap at rest is noisy. A gap is at Γ. It passes over one filled level for every 20 anions, and up to as many empty ones that are spread over fewer than ten atoms. The optical permittivity is from r²SCAN in VASP.", "check_against_measurements": {"summary": "Barriers for holes were compared with 18 photoemission values from three groups, mostly of simple oxides on GaN. A change of insulator within one group's values was 0.63 eV off, against 1.03 eV for predicting no change, but among the metal oxides alone it was hardly better than predicting no change. Barriers for electrons failed the same check (1.6 eV off, no better than no change), and oxynitrides, the interface's own dipole and the other properties are unchecked.", "properties": {"barrier for holes": {"bar": "missed, with an error in a change of 0.63 eV, where 0.5 was allowed and predicting no change gives 1.03", "least_change_taken_as_resolved": "0.65 eV"}}, "failed": {"barrier for electrons": "an error in a change of 1.63 eV, against a bar of 0.50 and 1.60 for predicting no change"}}, "known_limit": "Against 12 measured cases on GaN and SiC, ten of this method's conduction edges were within about 0.8 eV, as often high as low. MgO's was about 3 eV too low, and that of an oxide of Al and Ti 1.5 eV too high. So a change in the barrier for electrons between insulators was no better than predicting none.", "caveats": ["By our own rule, a cell is partly crystallised if its cations' strongest Bragg peak is over half a perfect crystal's. Glassy ones have 0.15 to 0.4 of it, and some lie between.", "The hybrid's gaps of these glasses can miss those of real films by about 2 eV either way. Silica's is 9.9 eV against a measured 8.9 (Afanas'ev and Stesmans, 2000), and MgO's barriers on GaN are 2.3 eV for holes and 0.1 for electrons, against a measured 1.2 and 2.8 (Supardan and colleagues, 2019)."], "quench_ps": 14.1, "partly_crystallised": false, "density_g_cm3": 4.925, "optical_permittivity_zz": 3.712, "gap_ev": {"r2scan": 3.914, "hse06": 4.922, "dielectric_dependent_pbe0": 5.835, "dielectric_dependent_pbe0_with_vibrations": 5.563}, "cations": {"Ge": {"anions_around": 4.25, "median_bond_angstrom": 1.773}, "Y": {"anions_around": 6.25, "median_bond_angstrom": 2.281}}, "largest_force_left_ev_angstrom": 0.02, "structure_from_learned_potential": {"lattice_angstrom": [[11.48, 0.0, 0.0], [0.0, 11.48, 0.0], [0.0, 0.0, 11.48]], "sites_fractional": [["O", 0.7077, 0.5549, 0.697], ["O", 0.9532, 0.6539, 0.1781], ["Y", 0.816, 0.2562, 0.1537], ["O", 0.9881, 0.2103, 0.4832], ["Y", 0.0289, 0.332, 0.9561], ["Y", 0.0488, 0.7863, 0.0524], ["O", 0.6277, 0.2725, 0.1102], ["Y", 0.8803, 0.5544, 0.6039], ["O", 0.7025, 0.9133, 0.8419], ["O", 0.9389, 0.6759, 0.9304], ["Y", 0.8927, 0.781, 0.3124], ["O", 0.7236, 0.0445, 0.6], ["Y", 0.2878, 0.6029, 0.0703], ["O", 0.2176, 0.7758, 0.1587], ["O", 0.1366, 0.4844, 0.0233], ["Y", 0.0354, 0.2891, 0.6722], ["Y", 0.6529, 0.7402, 0.4723], ["Y", 0.3884, 0.705, 0.6043], ["O", 0.5577, 0.3923, 0.387], ["Y", 0.8652, 0.0892, 0.8414], ["O", 0.6864, 0.5469, 0.1838], ["Y", 0.5636, 0.7414, 0.1792], ["Y", 0.2759, 0.216, 0.1909], ["Ge", 0.0135, 0.2736, 0.3468], ["O", 0.3834, 0.151, 0.3642], ["O", 0.8121, 0.6193, 0.4356], ["O", 0.0445, 0.1791, 0.8285], ["O", 0.6995, 0.7967, 0.3001], ["O", 0.7275, 0.2309, 0.3304], ["O", 0.5537, 0.3396, 0.7247], ["Y", 0.3056, 0.1867, 0.5422], ["O", 0.194, 0.7107, 0.9399], ["O", 0.8545, 0.2261, 0.6939], ["Y", 0.7921, 0.2026, 0.5098], ["O", 0.4534, 0.5493, 0.6955], ["O", 0.9431, 0.954, 0.6852], ["O", 0.2113, 0.9691, 0.9852], ["O", 0.2443, 0.9808, 0.7405], ["O", 0.7682, 0.8065, 0.6149], ["O", 0.9566, 0.9272, 0.9357], ["Y", 0.5437, 0.4485, 0.086], ["Y", 0.3329, 0.9378, 0.1371], ["Y", 0.3739, 0.3892, 0.7897], ["Ge", 0.573, 0.8533, 0.9146], ["O", 0.4382, 0.105, 0.1339], ["O", 0.4293, 0.8497, 0.2822], ["O", 0.9722, 0.1595, 0.2497], ["Y", 0.0579, 0.0072, 0.3587], ["O", 0.3238, 0.3832, 0.5122], ["Y", 0.5713, 0.4543, 0.5759], ["Y", 0.2188, 0.7342, 0.3439], ["O", 0.682, 0.4731, 0.9379], ["O", 0.9674, 0.4311, 0.7892], ["O", 0.288, 0.8293, 0.4945], ["O", 0.2326, 0.7443, 0.7135], ["O", 0.4539, 0.0841, 0.5867], ["O", 0.2644, 0.5993, 0.4851], ["O", 0.1867, 0.0419, 0.4962], ["Y", 0.3907, 0.4914, 0.3446], ["Y", 0.565, 0.977, 0.6879], ["O", 0.7, 0.1835, 0.8765], ["O", 0.519, 0.8519, 0.551], ["O", 0.9061, 0.1734, 0.0137], ["Ge", 0.2103, 0.4784, 0.5619], ["O", 0.4096, 0.3562, 0.2021], ["O", 0.2181, 0.491, 0.7149], ["Y", 0.8689, 0.8043, 0.8093], ["O", 0.4267, 0.5143, 0.9432], ["Y", 0.4028, 0.962, 0.4367], ["Y", 0.142, 0.8831, 0.6132], ["O", 0.6568, 0.7269, 0.9795], ["Y", 0.7316, 0.3476, 0.79], ["O", 0.2215, 0.5593, 0.2534], ["O", 0.061, 0.4479, 0.5412], ["O", 0.0614, 0.8137, 0.4129], ["O", 0.8757, 0.9624, 0.4343], ["Y", 0.5341, 0.1565, 0.9717], ["O", 0.4496, 0.5944, 0.185], ["O", 0.2337, 0.2558, 0.706], ["Y", 0.0981, 0.6068, 0.8119], ["O", 0.3838, 0.2425, 0.9094], ["Y", 0.8117, 0.5777, 0.0388], ["O", 0.9039, 0.4126, 0.0778], ["O", 0.1924, 0.0423, 0.2246], ["O", 0.4902, 0.9903, 0.8773], ["O", 0.4601, 0.8264, 0.0282], ["O", 0.5158, 0.6116, 0.4642], ["Y", 0.3049, 0.8477, 0.8589], ["Y", 0.5737, 0.5991, 0.833], ["Y", 0.2298, 0.1302, 0.8584], ["Y", 0.7395, 0.4583, 0.3497], ["O", 0.9162, 0.3867, 0.3083], ["Ge", 0.8342, 0.9386, 0.5775], ["O", 0.4973, 0.7801, 0.792], ["O", 0.9816, 0.9076, 0.1945], ["O", 0.1477, 0.3257, 0.3015], ["O", 0.1579, 0.2143, 0.039], ["Y", 0.5377, 0.2266, 0.2807], ["Y", 0.0549, 0.4899, 0.1992], ["O", 0.7602, 0.3909, 0.5376], ["Y", 0.0465, 0.0558, 0.0761], ["O", 0.9801, 0.6922, 0.6906]]}, "structure_after_r2scan": {"lattice_angstrom": [[11.17, -0.17, 0.033], [-0.17, 11.657, -0.008], [0.033, -0.008, 11.612]], "sites_fractional": [["O", 0.7089, 0.5544, 0.6942], ["O", 0.9568, 0.6488, 0.1737], ["Y", 0.8151, 0.251, 0.1597], ["O", 0.991, 0.2153, 0.4873], ["Y", 0.0281, 0.3272, 0.9617], ["Y", 0.0554, 0.7877, 0.0491], ["O", 0.628, 0.2768, 0.1113], ["Y", 0.8818, 0.5593, 0.5989], ["O", 0.7054, 0.938, 0.8416], ["O", 0.9461, 0.6768, 0.9282], ["Y", 0.8969, 0.7726, 0.3085], ["O", 0.7253, 0.0476, 0.5981], ["Y", 0.288, 0.5999, 0.0678], ["O", 0.2243, 0.7717, 0.1537], ["O", 0.1388, 0.4768, 0.0285], ["Y", 0.0365, 0.2987, 0.6792], ["Y", 0.6575, 0.7483, 0.4771], ["Y", 0.3895, 0.7067, 0.6033], ["O", 0.5584, 0.3974, 0.3831], ["Y", 0.8585, 0.0918, 0.8405], ["O", 0.689, 0.554, 0.179], ["Y", 0.56, 0.7417, 0.1944], ["Y", 0.273, 0.2112, 0.1892], ["Ge", 0.0146, 0.271, 0.3491], ["O", 0.3817, 0.1524, 0.3676], ["O", 0.8145, 0.6249, 0.4348], ["O", 0.0414, 0.1843, 0.83], ["O", 0.7009, 0.7985, 0.3046], ["O", 0.7237, 0.2219, 0.3338], ["O", 0.5516, 0.3435, 0.7178], ["Y", 0.3017, 0.1859, 0.5418], ["O", 0.2006, 0.7069, 0.9378], ["O", 0.8517, 0.2329, 0.6931], ["Y", 0.7887, 0.2116, 0.5131], ["O", 0.4498, 0.5511, 0.6929], ["O", 0.9434, 0.9576, 0.6909], ["O", 0.2091, 0.9606, 0.987], ["O", 0.2337, 0.9754, 0.7416], ["O", 0.7593, 0.8118, 0.6295], ["O", 0.954, 0.9268, 0.939], ["Y", 0.5431, 0.4483, 0.084], ["Y", 0.3361, 0.937, 0.1345], ["Y", 0.3732, 0.3869, 0.7887], ["Ge", 0.5824, 0.8574, 0.9097], ["O", 0.438, 0.1062, 0.1357], ["O", 0.4196, 0.8464, 0.2867], ["O", 0.9744, 0.1552, 0.2556], ["Y", 0.0581, 0.0001, 0.3575], ["O", 0.3171, 0.3827, 0.5115], ["Y", 0.5702, 0.4594, 0.5733], ["Y", 0.2305, 0.7346, 0.3393], ["O", 0.6801, 0.4761, 0.9348], ["O", 0.9612, 0.4301, 0.8], ["O", 0.2864, 0.8258, 0.4984], ["O", 0.2315, 0.7405, 0.7131], ["O", 0.4492, 0.0836, 0.5885], ["O", 0.2644, 0.5988, 0.4849], ["O", 0.19, 0.0329, 0.4934], ["Y", 0.3847, 0.4864, 0.3417], ["Y", 0.5614, 0.9805, 0.6881], ["O", 0.698, 0.1933, 0.8758], ["O", 0.519, 0.8573, 0.5506], ["O", 0.9002, 0.167, 0.0185], ["Ge", 0.2081, 0.4802, 0.5619], ["O", 0.406, 0.3555, 0.2016], ["O", 0.2087, 0.4811, 0.7144], ["Y", 0.8603, 0.8045, 0.8176], ["O", 0.4265, 0.5145, 0.9425], ["Y", 0.3972, 0.9647, 0.4401], ["Y", 0.1346, 0.8721, 0.6125], ["O", 0.685, 0.7343, 0.9374], ["Y", 0.734, 0.3544, 0.7896], ["O", 0.2208, 0.561, 0.2545], ["O", 0.0532, 0.4534, 0.5427], ["O", 0.0671, 0.8087, 0.4029], ["O", 0.8784, 0.9419, 0.442], ["Y", 0.5336, 0.1548, 0.9722], ["O", 0.4489, 0.5907, 0.1845], ["O", 0.2367, 0.2512, 0.708], ["Y", 0.0968, 0.6096, 0.8094], ["O", 0.3853, 0.2412, 0.9082], ["Y", 0.8193, 0.5726, 0.0335], ["O", 0.9011, 0.4075, 0.0816], ["O", 0.1954, 0.0354, 0.2234], ["O", 0.4819, 0.9876, 0.8779], ["O", 0.4935, 0.8328, 0.0392], ["O", 0.5196, 0.6165, 0.4618], ["Y", 0.3043, 0.85, 0.8539], ["Y", 0.5755, 0.6016, 0.8298], ["Y", 0.2262, 0.1259, 0.8567], ["Y", 0.741, 0.4674, 0.3462], ["O", 0.9149, 0.3803, 0.3095], ["Ge", 0.8334, 0.94, 0.5848], ["O", 0.4975, 0.7837, 0.7931], ["O", 0.9804, 0.9029, 0.1929], ["O", 0.1515, 0.3258, 0.3002], ["O", 0.1569, 0.2058, 0.0375], ["Y", 0.5359, 0.2298, 0.2809], ["Y", 0.0537, 0.487, 0.201], ["O", 0.7621, 0.3986, 0.5306], ["Y", 0.0389, 0.0498, 0.0772], ["O", 0.9802, 0.6989, 0.6898]]}, "run_times": ["r²SCAN and HSE06 on the channel's crystal in our DFT code (8 atoms): 8 s on 16 vCPUs (Intel Xeon).", "melt, quench and vibrations of the glass with PET-MAD, 6 runs (102 atoms): 1,871 to 2,414 s each on 4 vCPUs (AMD EPYC).", "r²SCAN relaxation of the glass in our DFT code, 6 runs (102 atoms): 98 to 624 s each on 16 vCPUs (AMD EPYC, Intel Xeon).", "levels of the glass in our DFT code, once with HSE06 and twice with dielectric-dependent PBE0, 6 runs (102 atoms): 243 to 531 s each on 16 vCPUs (AMD EPYC, Intel Xeon).", "melt and quench of the insulator on the channel with PET-MAD, 10 runs (277 atoms): 1,085 to 1,620 s each on 16 vCPUs (AMD EPYC, Intel Xeon).", "r²SCAN relaxation of the stack in our DFT code, 10 runs (373 atoms): 204 to 684 s each on 16 vCPUs (AMD EPYC, Intel Xeon)."]}